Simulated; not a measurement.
{"formula": "PrNi2", "space_group": "Fd-3m", "property": "orbital make-up of the electronic states", "method": {"name": "r²SCAN, with Löwdin's projections of the states", "program": "our DFT code", "known_error": "In our tests on 61 crystals, our DFT code and VASP agreed within 0.05 eV on a centre and 1 point on a share nine times in ten, but another choice of orbitals often changes a share by 10 to 60% of itself, and typically moves a centre by 0.1 eV, or by 0.3 for an early metal's d and 0.7 for a metal's p."}, "notes": ["Our DFT code projects the states on free atoms' orbitals, made orthogonal by Löwdin's method, and our own script averages over energy, so counts and shares are approximate.", "A shell's centre is the mean energy of the middle 80% of its filled states, over all its element's atoms, and its marks are the means around their 10% and 90% points. Its count includes its share of the bonds, so a formally empty shell has one too.", "Energies are from the Fermi level, and states are counted down to −12 eV, or −17 for Pr 5d. A shell may have gaps between its marks, so its centre is a mean and needn't be a level. Weight in a distant band can pull a mark far out, and the centre too.", "Densities of states are of both spins, and are converged to about 5%, except beside narrow peaks and in dips. Those at the Fermi level are averaged over about 0.1 eV, so beside a steep edge they take in its tail.", "The rest of the states lies in shells that aren't named, such as most elements' outer s, or in no orbital, as between the atoms. Most metals' empty p shells aren't projected on, so their neighbours' counts and shares take in part of that weight.", "The d shell of Pr is wide enough to take in part of the neighbours' states, so its weight in the filled states and at the Fermi level can be too high.", "The remaining notes are on the crystal's structure and ground state.", "A real form can lie above another if it is made at high pressure or temperature. DFT can also misrank two forms, as r²SCAN puts rutile above anatase, and hcp Co above bcc.", "Pr is calculated as trivalent, with its 4f electrons held in the core, so their moment and levels are left out. Its PAW file is pslibrary's, regenerated with an added f projector that was set by agreement with VASP."], "values": {"filled_shells": {"Pr 5d": {"electrons_per_atom": 2.6, "centre_eV": -2.62, "lower_mark_eV": -4.6, "upper_mark_eV": -0.7}, "Ni 3d": {"electrons_per_atom": 8.9, "centre_eV": -1.82, "lower_mark_eV": -2.9, "upper_mark_eV": -0.8}}, "states_at_the_fermi_level_per_eV_per_atom": 0.43, "mean_states_per_eV_per_atom_in_ranges_from_the_fermi_level": {"−1.5 to 0 eV": 1.7, "−0.3 to 0 eV": 0.79, "0 to 0.3 eV": 0.3, "0 to 1.5 eV": 0.78}, "shares_at_the_fermi_level_percent": {"Ni 3d": 54, "Pr 5d": 23, "the rest": 23}, "states_at_the_fermi_level_per_eV_per_atom_of_its_element": {"Pr 5d": 0.29, "Ni 3d": 0.34}}, "structure": {"origin_choice": 2, "cell": {"a": 7.301}, "sites": [["Pr", "8a", 0.125, 0.125, 0.125], ["Ni", "16d", 0.5, 0.5, 0.5]], "relaxed_in": "r²SCAN", "starting_structure": "a calculated one from the Materials Project"}, "ground_state": {"method": "r²SCAN", "program": "our DFT code", "energy_above_hull_meV_per_atom": 32, "magnetic_order_without_4f_moments": "none"}, "notes_on_the_results": {"notes": ["Within 1.5 eV of the Fermi level the density of states, per eV and atom and averaged over about 0.1 eV, is highest (4.25) at −1.20 eV. It stays above half of that from −1.38 to −0.88 eV. Within 1.5 eV of the Fermi level it is lowest (0.28) at +0.20 eV.", "The remaining notes are on the crystal's structure and ground state.", "The crystal lies 32 meV per atom above another structure of this formula, one from Alexandria in space group P6/mmm."]}, "run_times": {"this_property": ["Our DFT code, r²SCAN single point with density of states (6 atoms, 9×9×9 k-mesh, 16×16×16 k-mesh for the density of states): 18 s on 4 vCPUs (AMD EPYC)."]}}